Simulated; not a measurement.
{"formula": "RuP4", "space_group": "C2/c", "property": "orbital make-up of the electronic states", "method": {"name": "r²SCAN, with Löwdin's projections of the states", "program": "our DFT code", "known_error": "In our tests on 61 crystals, our DFT code and VASP agreed within 0.05 eV on a centre and 1 point on a share nine times in ten, but another choice of orbitals often changes a share by 10 to 60% of itself, and typically moves a centre by 0.1 eV, or by 0.3 for an early metal's d and 0.7 for a metal's p."}, "notes": ["Our DFT code projects the states on free atoms' orbitals, made orthogonal by Löwdin's method, and our own script averages over energy, so counts and shares are approximate.", "A shell's centre is the mean energy of the middle 80% of its filled states, over all its element's atoms, and its marks are the means around their 10% and 90% points. Its count includes its share of the bonds, so a formally empty shell has one too.", "Energies are from the valence-band top, and states are counted down to −12 eV, or −17 for P 3p. A shell may have gaps between its marks, so its centre is a mean and needn't be a level. Weight in a distant band can pull a mark far out, and the centre too.", "The shares of the highest filled and the lowest empty state are means over any states that are degenerate with them. Those within 0.3 eV can differ, since a flatter band nearby can outweigh that state.", "The rest of the states lies in shells that aren't named, such as most elements' outer s, or in no orbital, as between the atoms. Most metals' empty p shells aren't projected on, so their neighbours' counts and shares take in part of that weight."], "caution": "The crystal's structure or ground state is in some doubt; see the notes after the results.", "structure": {"cell": {"a": 5.175, "b": 10.785, "c": 11.419, "beta": 89.77}, "sites": [["Ru", "4c", 0.25, 0.25, 0], ["Ru", "4e", 0, 0.0726, 0.25], ["P", "8f", 0.044, 0.0892, 0.454], ["P", "8f", 0.066, 0.401, 0.4743], ["P", "8f", 0.1948, 0.422, 0.2851], ["P", "8f", 0.1967, 0.2652, 0.7894]], "relaxed_in": "r²SCAN", "starting_structure": "a calculated one from the Open Quantum Materials Database"}, "values": {"filled_shells": {"Ru 4d": {"electrons_per_atom": 7.4, "centre_eV": -2.7, "lower_mark_eV": -6.0, "upper_mark_eV": -0.8}, "P 3p": {"electrons_per_atom": 3.3, "centre_eV": -4.72, "lower_mark_eV": -10.2, "upper_mark_eV": -1.5}}, "shares_within_0.3_eV_of_the_valence_band_top_percent": {"P 3p": 61, "Ru 4d": 30, "the rest": 9}, "shares_within_0.3_eV_of_the_conduction_band_bottom_percent": {"P 3p": 52, "Ru 4d": 19, "the rest": 29}, "shares_of_the_highest_filled_state_percent": {"P 3p": 59, "Ru 4d": 32, "the rest": 10}, "shares_of_the_lowest_empty_state_percent": {"P 3p": 73, "Ru 4d": 2, "the rest": 25}}, "ground_state": {"method": "r²SCAN", "program": "our DFT code", "energy_above_hull_meV_per_atom": 21, "magnetic_order": "none"}, "notes_on_the_results": {"notes": ["The remaining notes are on the crystal's structure and ground state.", "The crystal lies 21 meV per atom above another structure of this formula, a measured one (COD 1534314) in space group P-1.", "At its size, the gap in r²SCAN is typically 20 to 40% too narrow, by our tests, and can be under half the real one."]}, "run_times": {"this_property": ["Our DFT code, r²SCAN single point with density of states (20 atoms, 108 k-points, 720-point k-mesh for the density of states): 63 s on 16 vCPUs (Intel Xeon)."]}}